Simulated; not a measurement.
{"material": "amorphous B₄₃N₂₉C₂₈ at 3.231 g/cm³", "family": "covalent amorphous films", "design": {"base": "B", "second": "N", "second_percent": 29, "third": "C", "third_percent": 28, "fourth": null, "fourth_percent": 0, "packing": 95}, "nominal_atomic_percent": {"B": 43.0, "C": 28.0, "N": 29.0}, "method": "Learned potentials (NEPs) cooled 6 melts of about 100 atoms (starting temperature 4800 to 5900 K) at 12 to 51 K/ps, at the design's density. Of several coolings of each, the amorphous one of lowest energy was annealed by the learned potential PET-MAD. The amorphous ones were 5 from NEP89. r²SCAN+rVV10 then relaxed each glass's atoms at 0 K. Springs hindered gas molecules from forming while it was hot, and where there is Si they also hinder any O from bonding to C or H. The density is an input. So fast a quench leaves far more dangling bonds than a real film has, and the composition may really crystallise or unmix. VASP then calculated the cells in r²SCAN+rVV10 at one k-point, without spin. A cell counts as relaxed if no force is over 0.15 eV/Å. A learned potential proposes how the ions follow a strain or a field, and directions in which it slides are pinned. That can leave one cell's modulus a fifth too high. The moduli are Voigt's averages, an upper bound. Neighbours are counted within 0.4 Å of the sum of their covalent radii but not across four-membered rings, and their means are over the atoms other than hydrogen. The mean bond length averages each kind of bond's median, and leaves out bonds to hydrogen. The formation energy is from the elements' crystals and molecules, whose runs had their own cutoff and k-meshes, with no correction. The electrons' responses are plain r²SCAN's. The spectrum is of independent electrons on a finer mesh, with the empty bands raised by HSE06's shift. The index is at 633 nm, from ε∞ in a finite field, with that spectrum's dispersion. A defect's absorption can pull a cell's index below √ε∞.", "check_against_measurements": {"summary": "Against measurements on deposited films, at their measured densities, this method's mean error, and its root-mean-square error in a change, were: Young's modulus 15% high and 31% (9 cases, and 4 with no value); index 31% high and 76% (10 cases, and 7 with no value); dielectric constant κ 4% low and 23% (13 cases, and 1 with no value). Over amorphous materials of all sorts, they were 1% high and 2% for 50 bond lengths, and 1% high and 13% for 53 coordination numbers. The index did no better than predicting no change. No formation energy or thermal conductivity was compared.", "properties": {"Young's modulus": {"bar": "missed, with an error in a change of 31%, against a bar of 22% and 143% for predicting no change", "least_change_taken_as_resolved": "37%"}, "dielectric constant κ": {"bar": "missed, with an error in a change of 23%, against a bar of 15% and 40% for predicting no change", "least_change_taken_as_resolved": "27%"}, "mean bond length": {"bar": "missed, with an error in a change of 2.7% among films, against a bar of 2% and 22% for predicting no change", "least_change_taken_as_resolved": "4%"}, "mean coordination number": {"bar": "missed, with an error in a change of 13% (15% among films), against a bar of 10% and 69% for predicting no change", "least_change_taken_as_resolved": "17%"}}, "failed": {"refractive index": "an error in a change of 76%, against a bar of 3.5% and 18% for predicting no change"}}, "caution": "Some of these results are doubtful; see the notes after them.", "density_g_per_cm3": {"mean": 3.231, "standard_error": 0.0, "cells": 5}, "youngs_modulus_gpa": {"mean": 645.296, "standard_error": 8.877, "cells": 4}, "refractive_index": {"mean": 2.662, "standard_error": 0.111, "cells": 2}, "mean_coordination": {"mean": 3.968, "standard_error": 0.022, "cells": 5}, "mean_bond_length_angstrom": {"mean": 1.564, "standard_error": 0.004, "cells": 5}, "formation_energy_ev_per_atom": {"mean": -0.229, "standard_error": 0.018, "cells": 5}, "pressure_gpa": {"mean": 21.042, "standard_error": 1.137, "cells": 5}, "reuss_lower_bound_on_youngs_modulus_gpa": 632.216, "neighbours": {"B": {"B": {"number": 0.502, "median_distance_angstrom": 1.835}, "C": {"number": 1.13, "median_distance_angstrom": 1.596}, "N": {"number": 2.395, "median_distance_angstrom": 1.542}}, "C": {"B": {"number": 1.736, "median_distance_angstrom": 1.596}, "C": {"number": 1.871, "median_distance_angstrom": 1.511}, "N": {"number": 0.35, "median_distance_angstrom": 1.477}}, "N": {"B": {"number": 3.552, "median_distance_angstrom": 1.542}, "C": {"number": 0.338, "median_distance_angstrom": 1.477}}}, "notes_on_the_results": {"remarks": ["1 of the 6 melts ended with crystallites or stacked layers, and is left out.", "Cell 1 gave no ions' response. The learned potential, which proposes the ions' moves, kept sliding into other minima.", "Cell 1 gave no elastic constants. The learned potential, which proposes the ions' moves, kept sliding into other minima.", "Cell 4 gave no response to a field. Its ε∞ was very uneven or far too large, as a level in the gap can make it, and is left out.", "HSE06's highest filled and lowest empty levels at Γ, which may be a defect's, lie 1.76, 1.83, 1.21 eV apart in the cells. It puts the six levels on each side of the gap 0.81 eV further apart, on average, than r²SCAN does.", "The cells' own indices are 2.549, 2.771.", "These cells' mean spectrum absorbs at the index's wavelength (α is about 100,000 cm⁻¹), so that figure is the real part."]}, "run_times": ["melt and quenches on learned NEPs in LAMMPS, and an anneal on PET-MAD-S 1.6, 6 runs (100 atoms): 6,522 to 7,109 s each on 4 vCPUs (AMD EPYC).", "r²SCAN+rVV10 relaxation in VASP, 5 runs (100 atoms): 316 to 839 s each on 16 vCPUs (AMD EPYC, Intel Xeon).", "r²SCAN response to a field in VASP, 3 runs (100 atoms): 384 to 759 s each on 16 vCPUs (AMD EPYC).", "r²SCAN+rVV10 force constants in VASP, with no result, 2 runs: 346 to 413 s each on 16 vCPUs (AMD EPYC).", "r²SCAN+rVV10 elastic constants in VASP, with no result: 226 s on 16 vCPUs (Intel Xeon).", "HSE06 levels in VASP, 3 runs (100 atoms): 49 to 113 s each on 16 vCPUs (AMD EPYC).", "r²SCAN optical spectrum in VASP, 3 runs (100 atoms): 151 to 179 s each on 16 vCPUs (AMD EPYC, Intel Xeon).", "r²SCAN+rVV10 force constants in VASP (100 atoms): 627 s on 16 vCPUs (AMD EPYC).", "r²SCAN+rVV10 elastic constants in VASP, 4 runs (100 atoms): 530 to 664 s each on 16 vCPUs (AMD EPYC, Intel Xeon)."]}